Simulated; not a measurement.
{"material": "amorphous Ta₇₆Ba₁₅Ge₉ oxide", "family": "optical oxide films and glasses", "design": {"base": "Ta", "second": "Ge", "second_percent": 9, "third": "Ba", "third_percent": 15, "fourth": null, "fourth_percent": 0}, "nominal_atomic_percent": {"Ba": 4.64, "Ge": 2.79, "O": 69.04, "Ta": 23.53}, "method": "One cell of this glass, which learned potentials quenched from the melt and DFT then relaxed. One cell's values scatter about the glass's. Springs kept the hot anions from pairing. So fast a quench leaves more disorder than a real glass has, and the composition may really crystallise or unmix. VASP then calculated the cells in r²SCAN+rVV10 at one k-point, without spin. A cell counts as relaxed if no force is over 0.15 eV/Å. A learned potential proposes how the ions follow a strain or a field, and directions in which it slides are pinned. That can leave one cell's modulus a fifth too high. The moduli are Voigt's averages, an upper bound. Neighbours are counted within 1.32 times the cation's usual distance to its three nearest anions, and their means are over the cations. The mean bond length averages each kind of bond's median. The formation energy is from the elements' crystals and molecules, whose runs had their own cutoff and k-meshes, with no correction. The electrons' responses are plain r²SCAN's. The spectrum is of independent electrons on a finer mesh, with the empty bands raised by HSE06's shift. Tauc's line is fitted where α is 30,000 to 200,000 per cm, and no gap is given where it ends well below the cells' lowest transitions. The index is at 633 nm, from ε∞ in a finite field, with that spectrum's dispersion.", "check_against_measurements": {"summary": "Against measurements on dense films and bulk glasses of oxides and oxynitrides, this method's mean error, and its root-mean-square error in a change, were: density 1% low and 5% (45 cases); Young's modulus 18% low and 21% (29 cases); index 1% high and 3% (34 cases); dielectric constant κ 3% low and 37% (76 cases); Tauc gap 13% low and 23% (31 cases, and 1 with no value). Over amorphous materials of all sorts, they were 1% high and 2% for 50 bond lengths, and 1% high and 13% for 53 coordination numbers. No formation energy or thermal conductivity was compared.", "properties": {"density": {"bar": "met", "least_change_taken_as_resolved": "12%"}, "Young's modulus": {"bar": "missed, with an error in a change of 21% (23% among films), against a bar of 11% and 64% for predicting no change", "least_change_taken_as_resolved": "26%"}, "refractive index": {"bar": "missed, with an error in a change of 4.1% among films, against a bar of 3.5% and 19% for predicting no change", "least_change_taken_as_resolved": "7%"}, "dielectric constant κ": {"bar": "missed, with an error in a change of 37% (45% among films), against a bar of 15% and 90% for predicting no change", "least_change_taken_as_resolved": "57%"}, "Tauc gap": {"bar": "missed, with an error in a change of 23%, against a bar of 9% and 39% for predicting no change", "least_change_taken_as_resolved": "26%"}, "mean bond length": {"bar": "missed, with an error in a change of 2.7% among films, against a bar of 2% and 22% for predicting no change", "least_change_taken_as_resolved": "4%"}, "mean coordination number": {"bar": "missed, with an error in a change of 13% (15% among films), against a bar of 10% and 69% for predicting no change", "least_change_taken_as_resolved": "17%"}}}, "atoms_in_the_cell": {"Ba": 5, "Ge": 2, "O": 69, "Ta": 24}, "density_g_per_cm3": 7.322, "youngs_modulus_gpa": 82.681, "mean_coordination": 6.29, "mean_bond_length_angstrom": 2.18, "formation_energy_ev_per_atom": -3.04, "static_dielectric_constant": 17.98, "refractive_index": 2.055, "tauc_gap_ev": 4.72, "bulk_modulus_gpa": 72.585, "shear_modulus_gpa": 31.554, "electronic_dielectric_constant": 4.068, "hse06_gap_between_levels_at_gamma_ev": 4.811, "failures": [], "structure_from_the_learned_potential": {"cubic_cell_side_angstrom": 11.462, "positions_angstrom": {"Ba": [[5.437, 3.873, 7.113], [8.315, 7.944, 6.218], [2.095, 9.811, 3.406], [8.041, 10.59, 11.394], [2.469, 5.661, 1.692]], "Ge": [[7.766, 1.169, 4.235], [3.339, 5.006, 9.766]], "O": [[10.543, 0.456, 10.037], [10.276, 7.05, 8.039], [6.319, 6.377, 7.297], [3.604, 7.831, 6.59], [11.386, 8.359, 4.881], [1.195, 8.784, 8.607], [3.781, 5.873, 8.303], [7.077, 4.76, 3.566], [4.864, 9.607, 4.126], [1.095, 6.698, 6.639], [9.443, 0.799, 3.851], [3.906, 3.313, 9.567], [4.489, 10.961, 10.521], [0.941, 0.405, 1.964], [8.988, 5.733, 10.17], [0.561, 2.108, 3.682], [11.072, 4.933, 0.556], [4.396, 5.276, 11.148], [1.312, 2.174, 10.175], [0.6, 0.094, 7.973], [6.792, 7.797, 3.84], [2.123, 11.413, 10.891], [10.008, 0.476, 1.087], [4.693, 5.838, 5.043], [7.126, 2.04, 2.881], [8.468, 5.334, 1.333], [6.442, 4.529, 9.587], [2.641, 3.458, 3.346], [3.231, 0.936, 8.449], [9.646, 0.856, 7.027], [6.93, 10.297, 2.261], [1.834, 4.972, 10.624], [2.548, 8.357, 11.117], [3.113, 2.14, 0.698], [7.044, 11.117, 4.825], [9.054, 7.88, 0.241], [6.032, 0.39, 7.117], [2.666, 4.453, 5.907], [7.553, 3.254, 11.419], [1.865, 1.828, 5.982], [9.535, 6.736, 3.055], [8.256, 11.103, 8.676], [7.592, 2.106, 5.726], [0.232, 10.045, 0.22], [0.237, 7.098, 2.108], [2.213, 7.022, 4.118], [3.344, 0.66, 3.257], [0.101, 4.594, 8.814], [11.408, 3.812, 6.207], [7.527, 2.47, 8.585], [9.928, 3.125, 10.187], [0.552, 4.97, 3.949], [5.299, 1.784, 10.819], [5.979, 8.721, 0.422], [0.226, 2.441, 0.854], [10.103, 6.061, 5.559], [5.871, 9.063, 6.849], [4.796, 8.254, 9.538], [7.792, 8.173, 8.962], [10.344, 9.573, 7.03], [4.9, 6.863, 2.277], [8.974, 4.515, 7.804], [3.978, 9.54, 1.627], [11.295, 7.218, 10.859], [3.754, 11.211, 6.004], [10.278, 9.352, 9.609], [1.584, 10.0, 6.171], [9.454, 3.1, 2.334], [5.709, 3.951, 1.467]], "Ta": [[2.326, 1.81, 2.397], [10.213, 11.057, 8.362], [0.779, 8.741, 10.5], [0.503, 8.633, 6.815], [5.452, 10.525, 5.739], [5.881, 6.194, 3.659], [10.62, 5.211, 7.28], [11.153, 6.691, 3.991], [3.429, 1.303, 10.359], [5.035, 7.539, 7.839], [4.31, 9.253, 11.165], [2.187, 0.352, 7.002], [2.781, 6.357, 5.71], [1.29, 3.458, 4.922], [0.242, 3.761, 10.598], [5.715, 9.024, 2.436], [10.516, 1.589, 2.483], [8.364, 4.049, 9.65], [5.561, 3.641, 11.061], [10.032, 6.469, 1.12], [7.761, 1.084, 7.432], [9.315, 7.639, 9.703], [0.387, 0.62, 11.415], [7.628, 3.744, 1.958]]}}, "structure_relaxed_by_dft": {"cubic_cell_side_angstrom": 11.25, "positions_angstrom": {"Ba": [[5.522, 3.743, 6.204], [8.123, 7.827, 5.605], [2.06, 9.74, 3.499], [7.489, 0.123, 11.175], [2.418, 5.596, 1.619]], "Ge": [[7.491, 0.558, 3.855], [3.356, 4.856, 9.533]], "O": [[10.044, 0.434, 9.917], [10.084, 6.966, 7.8], [6.321, 6.086, 6.822], [3.871, 7.595, 6.488], [11.031, 8.237, 4.812], [1.267, 8.481, 8.433], [3.902, 5.685, 8.107], [7.052, 4.565, 3.744], [4.961, 9.453, 4.172], [1.107, 6.532, 6.446], [9.283, 0.452, 3.775], [3.853, 3.141, 9.408], [4.12, 10.574, 10.291], [0.689, 0.319, 2.055], [8.771, 5.583, 9.91], [0.697, 1.972, 3.747], [10.81, 4.855, 0.626], [4.303, 5.208, 10.975], [1.021, 2.037, 9.958], [0.463, 0.042, 7.962], [6.742, 7.521, 3.372], [2.289, 0.598, 0.313], [9.748, 0.804, 1.049], [4.515, 5.792, 4.353], [7.085, 1.774, 2.571], [8.221, 5.255, 1.347], [6.239, 4.343, 9.606], [2.699, 3.368, 3.216], [3.062, 0.747, 8.468], [9.442, 0.935, 6.871], [6.953, 10.446, 2.667], [1.809, 4.873, 10.344], [2.467, 8.05, 11.039], [3.497, 2.702, 0.681], [7.165, 10.619, 5.27], [8.689, 7.736, 0.172], [5.594, 0.623, 6.909], [2.849, 4.424, 5.781], [7.305, 3.091, 0.19], [1.997, 1.814, 5.987], [9.366, 6.698, 3.002], [7.858, 10.847, 8.32], [7.303, 1.835, 5.218], [0.518, 10.05, 11.13], [0.239, 7.076, 2.0], [2.104, 7.098, 4.045], [3.337, 0.675, 3.004], [0.004, 4.518, 8.666], [0.057, 3.722, 6.078], [7.34, 2.408, 8.241], [9.626, 3.026, 10.159], [0.702, 4.883, 3.846], [5.333, 1.58, 10.684], [6.107, 9.116, 0.509], [0.473, 2.511, 1.032], [9.911, 5.872, 5.346], [5.838, 8.935, 7.079], [4.817, 7.778, 9.649], [7.308, 7.653, 8.689], [9.926, 9.408, 6.859], [4.873, 7.013, 1.777], [8.733, 4.386, 7.594], [3.95, 9.36, 1.727], [10.923, 7.034, 10.609], [3.481, 10.695, 5.956], [9.99, 9.124, 9.39], [1.305, 9.8, 6.136], [9.444, 3.162, 2.7], [5.638, 4.288, 1.716]], "Ta": [[2.31, 1.81, 2.107], [9.837, 10.849, 8.225], [0.794, 8.45, 10.236], [0.258, 8.376, 6.73], [5.299, 10.26, 5.912], [5.771, 5.896, 3.004], [10.378, 5.083, 7.064], [11.068, 6.584, 3.872], [3.478, 1.304, 10.258], [5.323, 7.212, 7.869], [4.288, 8.933, 11.071], [2.052, 0.268, 6.974], [2.854, 6.339, 5.567], [1.47, 3.384, 4.848], [0.175, 3.749, 10.416], [5.735, 8.975, 2.454], [10.386, 1.504, 2.698], [8.091, 3.881, 9.421], [5.337, 3.537, 11.155], [9.757, 6.411, 1.088], [7.535, 1.034, 7.001], [8.942, 7.482, 9.489], [0.204, 0.702, 0.006], [7.668, 3.602, 2.17]]}}, "run_times": ["melt and quench on the learned potential PET-MAD-S 1.6 (with VASP's single points, to correct its pressure), 5 runs (100 to 103 atoms): 4,989 to 7,656 s each on 4 vCPUs (Intel Xeon).", "r²SCAN+rVV10 relaxation in VASP, 6 runs (100 to 103 atoms): 1,095 to 6,053 s each on 16 vCPUs (AMD EPYC, Intel Xeon).", "r²SCAN response to a field in VASP, 4 runs (100 to 103 atoms): 1,426 to 3,027 s each on 16 vCPUs (AMD EPYC, Intel Xeon).", "r²SCAN+rVV10 force constants in VASP, 4 runs (100 to 103 atoms): 1,300 to 1,913 s each on 16 vCPUs (AMD EPYC).", "r²SCAN+rVV10 elastic constants in VASP, 6 runs (100 to 103 atoms): 1,489 to 3,212 s each on 16 vCPUs (AMD EPYC).", "HSE06 levels in VASP, 4 runs (100 to 103 atoms): 295 to 582 s each on 16 vCPUs (AMD EPYC, Intel Xeon).", "r²SCAN optical spectrum in VASP, 4 runs (100 to 103 atoms): 852 to 1,301 s each on 16 vCPUs (AMD EPYC, Intel Xeon).", "melt and quench on the learned potential PET-MAD-S 1.6 (101 atoms): 4,493 s on 4 vCPUs (Intel Xeon)."]}